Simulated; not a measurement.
{"formula": "RbAcAu2Sb2", "space_group": "P-3m1", "property": "Mössbauer parameters", "of": {"nucleus": "121Sb"}, "method": {"name": "r²SCAN+rVV10", "program": "dft", "known_error": "In our tests its isomer shifts missed 16 measured ones by 0.5 mm/s on average, and its quadrupole couplings missed 83 measured ones of various elements, three of them Sb's, by 10% in the median."}, "notes": ["The parameters are for atoms at rest. Velocities are for the γ ray of 37.13 keV. The coupling is eQVzz, for the ground level's tabulated quadrupole moment Q of −543 mb (Stone, IAEA, INDC(NDS)-0833, 2021).", "The isomer shift is against InSb, from the density at the nucleus by a straight line that is fitted to the measured shifts of 16 sites. In our tests that line put InSb itself at +0.47 mm/s, and not at zero. How well it ranks similar crystals hasn't been tested.", "Spin–orbit coupling is left out, which can move the gradients at and beside Au and Sb. In our tests it moved some heavy elements' by next to nothing, and Bi's in Bi₂Se₃ by over half."], "values": {"sites": {"Sb": {"isomer_shift_mm_per_s": 0.96, "quadrupole_coupling_mm_per_s": 10.8, "Vzz_1e21_V_per_m2": -24.6, "asymmetry": 0, "Vzz_axis": "along c"}}}, "structure": {"cell": {"a": 4.728, "c": 9.601}, "sites": [["Rb", "1a", 0, 0, 0], ["Ac", "1b", 0, 0, 0.5], ["Au", "2d", "1/3", "2/3", 0.2888], ["Sb", "2d", "1/3", "2/3", 0.7294]], "relaxed_in": "r²SCAN+rVV10", "starting_structure": "a calculated one from the Alexandria database"}, "ground_state": {"method": "r²SCAN+rVV10", "program": "dft", "energy_above_hull_meV_per_atom": 0, "magnetic_order": "none"}, "notes_on_the_results": {"notes": ["By Löwdin's projections, Sb's valence shell holds 1.62 s and 3.94 p electrons, of which the p orbital along the axis of Vzz holds 1.49 electrons, and the two across it 1.22 each on average. These counts move charge from anions to cations, so they compare only between sites with like neighbours, and to about 0.03 electron. In our tests such counts followed large changes of a gradient, but not always those of about 10%. In a few test crystals an s electron was worth about −19 mm/s of shift, and a p electron +1."]}, "run_times": {"this_property": ["r²SCAN+rVV10 single point with electric field gradients, 2 runs (6 atoms): 19 s (1,125 k-points) and 33 s (2,601 k-points) on 16 vCPUs (Intel Xeon).", "r²SCAN+rVV10 single point (6 atoms, 540 k-points): 64 s on 4 vCPUs (Intel Xeon).", "Together these used 18 vCPU-minutes."]}}